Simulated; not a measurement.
{"formula": "SrAgGa", "space_group": "Pnma", "property": "optical response and colour of a metal", "method": {"name": "r²SCAN", "program": "dft", "known_error": "In our tests on 21 metals, its reflectance near 633 nm missed the measured one by 4 percentage points in the median, but by 19 to 28 in copper, TiN and AuAl₂, and in an earlier test by 38 in VN."}, "notes": ["The spectrum is that of independent particles, without local fields or spin–orbit coupling. The free electrons' damping isn't calculated, but taken as 0.1 eV. The transitions between bands are smeared by 0.1 eV, and their lifetimes, which would smooth peaks and dips, are left out.", "A reflectance is a flat surface's at normal incidence, and the colour is that of its mirror reflection in daylight. They and ε are means over polarisations. The film is free-standing and has that mean ε, and the sunlight is AM1.5G. The sphere is far smaller than the wavelength, and a value for a range is a mean over photon energy. The dip is the lowest clear local minimum from 390 to 750 nm, and its place is only rough.", "r²SCAN puts the filled d bands of Ag too high, so any transitions from them begin too low, in a true metal by some tenths of an eV.", "The lowest plasmon is taken as the first energy at which ε₁ rises through zero with an ε₂ under 2, or under 5 if that zero is sharp. The strongest peak of energy loss can lie far higher."], "structure": {"cell": {"a": 7.755, "b": 4.797, "c": 7.882}, "sites": [["Sr", "4c", 0.0079, 0.25, 0.1966], ["Ag", "4c", 0.3086, 0.25, 0.9081], ["Ga", "4c", 0.1782, 0.25, 0.5818]], "relaxed_in": "r²SCAN", "starting_structure": "a calculated one from the Alexandria database"}, "values": {"unscreened_plasma_energy_of_free_electrons_eV": 3.35, "least_unscreened_plasma_energy_over_polarisations_eV": 2.88, "polarisation_of_plasmon_and_onset": "along b", "lowest_plasmon_eV": 3.31, "interband_onset_eV": null, "width_of_clear_window_above_plasmon_eV": 0.0, "reflectance_percent": {"450 nm": 62, "550 nm": 61, "633 nm": 54, "650 nm": 54}, "permittivity_at_633_nm": {"ε1": -1.3, "ε2": 18}, "dip_in_reflectance": {"wavelength_nm": 700, "reflectance_percent": 53}, "interband_ε2": {"0.5 eV": 79, "0.75 eV": 54, "1 eV": 28, "1.25 eV": 18, "1.5 eV": 17, "2 eV": 18, "3 eV": 6.5, "5 eV": 4.0}, "plasmonic_quality_−ε1/ε2_at_633_nm": 0.07, "colour_CIELAB": {"L*": 82, "a*": -4, "b*": -2, "C*": 4}, "sunlight_absorbed_by_an_opaque_piece_percent": 38, "daylight_through_a_10_nm_film_percent": 25, "width_of_hyperbolic_range_eV": 0.0, "absorption_of_a_small_sphere_in_water_um2_per_um3": {"400 to 700 nm": 24, "700 to 1350 nm": 7.1}, "mean_interband_ε2_from_800_to_2500_nm": 35}, "ground_state": {"method": "r²SCAN", "program": "dft", "energy_above_hull_meV_per_atom": 69, "magnetic_order": "none"}, "notes_on_the_results": {"notes": ["The free electrons' plasma energy is 3.35 eV (2.9 along a, 3.6 along b and 3.5 along c). The plasmon is given for light polarised along b, where the crystal conducts best. With the transitions between bands, the lowest plasmon lies at 3.31 eV, where that polarisation's ε₁ rises through zero and ε₂, with the free electrons' part, is 3.5. With such a loss a zero counts only if its width is under a fifth of its energy, and this one's width is 0.52 eV. By axis, the lowest plasmons are: none under 8 eV (a zero at 1.54 eV is too damped) along a, 3.31 eV along b and none under 8 eV (a zero at 1.91 eV is too damped) along c.", "Up to 8 eV, the mean ε₂ of the transitions between bands has a local peak of 3.0 at 7.0 eV. For light polarised along b, the ε₂ of the transitions between bands is already over 1 at 0.3 eV, the lowest energy that is looked at, so no onset is given. It is over 1 at the plasmon, so no clear window, in which it would stay under 1, opens there.", "At 633 nm, by axis, ε is 2.9 + 21i along a, −7.9 + 16i along b and 1.2 + 16i along c. Depending on the polarisation, it reflects 53% along a, 62% along b and 49% along c, a contrast of 13 points.", "The absorption of a small sphere of it in water has no strong, clear peak between 0.5 and 5 eV, but rises to 81 μm² per μm³ by 5 eV. The sphere's plasmon needs ε₁ near −3.5 and a small ε₂.", "From 1.54 eV to 2.13 eV, ε₁ is negative for one polarisation and positive for another, and that is the widest of several such stretches. But to count as hyperbolic it has to be larger in size than ε₂ in both, and no such range is 0.05 eV wide. Within that stretch it comes nearest at 1.88 eV, where ε is 3.9 + 19i along a, −8.0 + 17i along b and −0.53 + 16i along c.", "The remaining notes are on the crystal's structure and ground state.", "Another structure of this formula, one from Alexandria in space group C2/m, lies 26 meV per atom below the crystal."]}, "run_times": {"this_property": ["r²SCAN single point with independent-particle optics (12 atoms, 192 k-points, 96-point k-mesh for the optics, 188 bands, k·p interpolation between the k-points): 3.4 min on 4 vCPUs (Intel Xeon)."]}}